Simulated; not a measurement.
{"formula": "SrCuP", "space_group": "P6_3/mmc", "property": "plasma frequency and Fermi velocity", "method": {"name": "r²SCAN", "program": "The DFT code and BoltzTraP2 26.3.1", "known_error": "In our tests on 28 metals, its plasma frequencies missed the measured ones by 13% in the median and were mostly too high, most of all in the magnets Fe and FeSn, at 1.7 and 2.6 times the measured."}, "notes": ["BoltzTraP2 interpolated the bands from 312 irreducible k-points. The sums over the Fermi surface are at 300 K, without spin–orbit coupling. The plasma frequency is Drude's, unscreened. All electrons are taken to have one mean free path λ, which isn't calculated. Correlations that make electrons heavier are left out."], "caution": "Some of these results are doubtful; see the notes after them.", "values": {"plasma_frequency_eV": 0.66, "rms_fermi_velocity_1e5_m_per_s": 2.65, "resistivity_times_mean_free_path_1e-16_ohm_m2": 343, "lowest_plasma_frequency_eV": 0.34, "highest_plasma_frequency_eV": 0.77, "resistivity_times_mean_free_path_along_best_axis_1e-16_ohm_m2": 264, "resistivity_times_mean_free_path_along_worst_axis_1e-16_ohm_m2": 860}, "structure": {"cell": {"a": 4.104, "c": 8.514}, "sites": [["Sr", "2a", 0, 0, 0], ["Cu", "2c", "1/3", "2/3", 0.25], ["P", "2d", "1/3", "2/3", 0.75]], "relaxed_in": "r²SCAN", "starting_structure": "a calculated one from the Materials Project"}, "ground_state": {"method": "r²SCAN", "program": "dft", "energy_above_hull_meV_per_atom": 0, "magnetic_order": "none"}, "notes_on_the_results": {"notes": ["The plasma frequency is 0.77 eV in the ab plane and 0.34 along c, with a root mean square of 0.66.", "The resistivity times λ is 264 × 10⁻¹⁶ Ω m² in the ab plane and 860 along c, with a harmonic mean of 343.", "In this method it has few carriers, whose number rests on a slight overlap of the bands, so these figures are only rough.", "The remaining notes are on the crystal's structure and ground state.", "The ground state's bands, in r²SCAN, touch or overlap only slightly, and that functional can close a real gap."]}, "run_times": {"this_property": ["r²SCAN single point with band energies, 2 runs (6 atoms, 500 k-points): 8 s (bands at 150 k-points) and 14 s (bands at 64 k-points) on 4 vCPUs.", "r²SCAN single point with band energies, 3 runs (6 atoms, 500 k-points): from 5 s (bands at 320 k-points) to 6 s (bands at 312 k-points) on 16 vCPUs (AMD EPYC), summing to 17 s.", "BoltzTraP2, band interpolation and Boltzmann transport, 3 runs (6 atoms, 6 bands): from 4 s (312 irreducible k-points) to 5 s (150 irreducible k-points) on 4 vCPUs, summing to 14 s.", "Together these used 6.9 vCPU-minutes."]}}